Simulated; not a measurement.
{"formula": "KPuTeCl2", "space_group": "Cmcm", "property": "plasma frequency and Fermi velocity", "method": {"name": "r²SCAN+rVV10", "program": "The DFT code and BoltzTraP2 26.3.1", "known_error": "In our tests on 28 metals, its plasma frequencies missed the measured ones by 13% in the median and were mostly too high, most of all in the magnets Fe and FeSn, at 1.7 and 2.6 times the measured."}, "notes": ["BoltzTraP2 interpolated the bands from 5512 irreducible k-points. The sums over the Fermi surface are at 300 K, without spin–orbit coupling. The plasma frequency is Drude's, unscreened. All electrons are taken to have one mean free path λ, which isn't calculated. Correlations that make electrons heavier are left out.", "In reality an actinide's 5f bands are much changed by spin–orbit coupling and by correlation, which are left out, so these figures are only a rough guide wherever those bands reach the Fermi level.", "These are the figures of the magnetic order that is given, and can change much with that order.", "The remaining notes are on the crystal's structure and ground state.", "A partly filled 5f shell has several states in r²SCAN, and a calculation can end in one that is up to 0.1 eV per atom above the lowest, with another gap and another ranking of the magnetic orders.", "DFT can miss strong correlation in the 5f bands of plutonium, so the real states at the Fermi level may be quite different.", "Without a U, r²SCAN+rVV10 can turn an insulating oxide or halide with moments into a metal.", "r²SCAN+rVV10 can give a metal moments that are too large, or that the real one lacks, and can choose the wrong order."], "caution": "Some of these results are doubtful; see the notes after them.", "values": {"plasma_frequency_eV": 0.37, "rms_fermi_velocity_1e5_m_per_s": 2.07, "resistivity_times_mean_free_path_1e-16_ohm_m2": null, "lowest_plasma_frequency_eV": 0.02, "highest_plasma_frequency_eV": 0.52, "resistivity_times_mean_free_path_along_best_axis_1e-16_ohm_m2": 559, "resistivity_times_mean_free_path_along_worst_axis_1e-16_ohm_m2": null, "spin_polarisation_of_current_percent": 100}, "structure": {"cell": {"a": 4.454, "b": 16.567, "c": 8.815}, "sites": [["K", "4c", 0, 0.279, 0.25], ["Pu", "4a", 0, 0, 0], ["Te", "4c", 0, 0.5118, 0.25], ["Cl", "8f", 0, 0.1609, 0.5281]], "relaxed_in": "r²SCAN+rVV10", "starting_structure": "a calculated one from the Alexandria database"}, "ground_state": {"method": "r²SCAN+rVV10", "program": "dft", "energy_above_hull_meV_per_atom": 60, "magnetic_order": "ferromagnetic", "kind_of_order_is_decided_in_this_method": false}, "notes_on_the_results": {"notes": ["The plasma frequency is 0.52 eV along c, 0.38 along a and 0.02 along b, with a root mean square of 0.37.", "The resistivity times λ is 559 × 10⁻¹⁶ Ω m² along c, 916 along a and over 100000 along b, with a harmonic mean of 1000. A product of over 999 isn't given as a value, since it is only rough, and the k-mesh's noise can make it far too low.", "The mean plasma frequency is 0.37 eV for the majority spin and 0.00 eV for the minority spin, which add in squares. In these sums the two spins have 0.04 and 0.00 states per eV and atom. With one relaxation time, the current's spin polarisation is 100%, in favour of the majority spin.", "A plasma frequency under 0.2 eV may be mostly the k-mesh's noise.", "In this method it has few carriers, whose number rests on a slight overlap of the bands, so these figures are only rough.", "The remaining notes are on the crystal's structure and ground state.", "The ground state's moments on plutonium are the spins alone, without the orbital moments that spin–orbit coupling brings. The real moments on plutonium, and their order, may be quite different, or they may vanish.", "The magnetic order is undecided, since the lowest states are too close to rank with confidence.", "The magnetic order is in doubt, since the runs that ranked the orders may have filled the orbitals differently.", "Spin–orbit coupling takes the ground state's density of states at the Fermi level from 0.07 to 0.27 per eV per atom."]}, "run_times": {"this_property": ["r²SCAN+rVV10 single point with band energies, 23 runs (10 atoms, 144 k-points, spin-polarised): from 63 s (bands at 64 k-points) to 5.5 min (bands at 613 k-points) on 16 vCPUs, summing to 66 min.", "BoltzTraP2, band interpolation and Boltzmann transport, 5 runs (10 atoms, 6 bands): from 3 s (64 irreducible k-points) to 20 s (2,016 irreducible k-points) on 4 vCPUs (Intel Xeon), summing to 33 s.", "BoltzTraP2, band interpolation and Boltzmann transport (10 atoms, 6 bands, 5,512 irreducible k-points): 83 s on 32 vCPUs (Intel Xeon).", "Together these used 18 vCPU-hours."]}}